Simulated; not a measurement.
{"material": "amorphous Mg₆₁Si₃₉ oxide", "family": "silicate, aluminate and oxynitride glasses", "design": {"Al": 0, "Mg": 61, "Sr": 0, "La": 0, "Y": 0, "Sc": 0, "Ta": 0, "Ti": 0, "nitrogen": 0}, "nominal_atomic_percent": {"Mg": 25.52, "Si": 16.32, "O": 58.16}, "method": "A learned potential (a NEP fitted to r²SCAN) cooled 16 melts of about 400 atoms from 3834 K at 7 K/ps in LAMMPS. Anions were kept from pairing in the melts, and any percentage of N in the name is of the anions. The densities and neighbours are the potential's, at 300 K, over the 16 that stayed amorphous. The mean coordination counts the anions around a cation, which lie within 2.7 Å of Mg and 2.1 Å of Si. The neighbours are counted in the same way. The rest are means over small cells, which the potential quenched faster. r²SCAN in the DFT code relaxed the atoms without spin, in a cell whose volume the potential had set, and HSE06 was run on the result. A gap lies between a cell's highest filled and lowest empty levels at Γ, so tail and defect states count. The formation energy is from the elements' crystals and O₂ and N₂ molecules, with no correction. The quench is many orders of magnitude faster than any real melt's, and the glass has no hydrogen or pores, so a deposited film may be denser or lighter. This composition may crystallise or unmix when it is really melted.", "check_against_measurements": {"summary": "This method's density was compared with 56 measurements on bulk silicate, aluminate and oxynitride glasses, of which 23 were new after the potential's last refit. It was 4% low on average and 11% low at worst, in the only glass with Ta, and a change between two glasses was off by 3.7% (root mean square). Only one glass had Ti, and every one with nitrogen also had Mg, Sr, Sc, Y or La. The number density is the same quantity over the known mean mass, so it has the same errors. No deposited film was compared, and nor was any gap, formation energy or coordination number.", "properties": {"density": {"bar": "met", "least_change_taken_as_resolved": "8%"}, "number density": {"bar": "met", "least_change_taken_as_resolved": "8%"}}}, "density_g_per_cm3": {"mean": 2.744, "standard_error": 0.007}, "atoms_per_nm3": {"mean": 82.263, "standard_error": 0.219}, "mean_coordination": {"mean": 4.519, "standard_error": 0.016}, "formation_energy_ev_per_atom": {"mean": -2.927, "standard_error": 0.007}, "r2scan_gap_ev": {"mean": 4.15, "standard_error": 0.186}, "hse06_gap_ev": {"mean": 5.237, "standard_error": 0.196}, "each_glass_density_g_per_cm3": [2.739, 2.741, 2.759, 2.708, 2.764, 2.703, 2.763, 2.711, 2.782, 2.726, 2.765, 2.722, 2.794, 2.732, 2.717, 2.786], "neighbours": {"Mg": {"O": {"number": 4.849, "distance_angstrom": 2.086}}, "Si": {"O": {"number": 4.002, "distance_angstrom": 1.637}}}, "small_cells": {"asked": 6, "relaxed": 6, "with_hse06": 6, "whose_relaxation_ended_early": 0, "with_crystalline_order": 0}, "run_times": ["a learned potential's quench at 7 K/ps in LAMMPS, 4 melts to a run, 4 runs (399 atoms): 5,058 to 5,168 s each on 4 vCPUs (Intel Xeon).", "a learned potential's quench of 6 small cells in LAMMPS (79 atoms): 340 s on 4 vCPUs (Intel Xeon).", "r²SCAN relaxation, 6 runs (79 to 81 atoms): 20 to 86 s each on 16 vCPUs (Intel Xeon).", "r²SCAN single point, 6 runs (79 to 81 atoms): 11 to 31 s each on 16 vCPUs (Intel Xeon).", "HSE06 single point, 6 runs (79 to 81 atoms): 48 to 131 s each on 16 vCPUs (Intel Xeon)."]}